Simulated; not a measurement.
{"formula": "Sc4SbPTe2", "space_group": "P2/m", "property": "optical response and colour of a metal", "method": {"name": "r²SCAN", "program": "dft", "known_error": "In our tests on 21 metals, its reflectance near 633 nm missed the measured one by 4 percentage points in the median, but by 19 to 28 in copper, TiN and AuAl₂, and in an earlier test by 38 in VN."}, "notes": ["The spectrum is that of independent particles, without local fields or spin–orbit coupling. The free electrons' damping isn't calculated, but taken as 0.1 eV. The transitions between bands are smeared by 0.1 eV, and their lifetimes, which would smooth peaks and dips, are left out.", "A reflectance is a flat surface's at normal incidence, and the colour is that of its mirror reflection in daylight. They and ε are means over polarisations. The film is free-standing and has that mean ε, and the sunlight is AM1.5G. The sphere is far smaller than the wavelength, and a value for a range is a mean over photon energy. The dip is the lowest clear local minimum from 390 to 750 nm, and its place is only rough.", "The lowest plasmon is taken as the first energy at which ε₁ rises through zero with an ε₂ under 2, or under 5 if that zero is sharp. The strongest peak of energy loss can lie far higher. Over 8 eV ε₁ often grazes zero, so the plasmon can be many eV wide, and another zero could have counted. Its energy hasn't been tested against measurement."], "structure": {"cell": {"a": 7.042, "b": 4.026, "c": 7.101, "beta": 109.08}, "sites": [["Sc", "2m", 0.2809, 0, 0.7867], ["Sc", "2n", 0.2636, 0.5, 0.2231], ["Sb", "1a", 0, 0, 0], ["P", "1e", 0.5, 0.5, 0], ["Te", "1f", 0, 0.5, 0.5], ["Te", "1g", 0.5, 0, 0.5]], "relaxed_in": "r²SCAN", "starting_structure": "a calculated one from the Alexandria database"}, "values": {"unscreened_plasma_energy_of_free_electrons_eV": 3.22, "least_unscreened_plasma_energy_over_polarisations_eV": 2.62, "polarisation_of_plasmon_and_onset": "in the direction in which the crystal conducts best", "lowest_plasmon_eV": 16.58, "interband_onset_eV": null, "reflectance_percent": {"450 nm": 33, "550 nm": 33, "633 nm": 36, "650 nm": 36}, "permittivity_at_633_nm": {"ε1": 6.0, "ε2": 9.8}, "dip_in_reflectance": {"wavelength_nm": 500, "reflectance_percent": 32}, "interband_ε2": {"0.5 eV": 8.6, "0.75 eV": 3.5, "1 eV": 8.3, "1.25 eV": 9.8, "1.5 eV": 9.8, "2 eV": 9.5, "3 eV": 9.7, "5 eV": 8.6}, "colour_CIELAB": {"L*": 65, "a*": 3, "b*": 0, "C*": 3}, "sunlight_absorbed_by_an_opaque_piece_percent": 61, "daylight_through_a_10_nm_film_percent": 44, "width_of_hyperbolic_range_eV": 0.11, "absorption_of_a_small_sphere_in_water_um2_per_um3": {"400 to 700 nm": 13, "700 to 1350 nm": 7.9}, "mean_interband_ε2_from_800_to_2500_nm": 7.6}, "ground_state": {"method": "r²SCAN", "program": "dft", "energy_above_hull_meV_per_atom": 57, "magnetic_order": "none"}, "notes_on_the_results": {"notes": ["The free electrons' plasma energy is 3.22 eV (3.8 along b, 3.2 at 9° from a and 2.6 nearly perpendicular to the ab plane). The plasmon is given for light polarised in the direction in which the crystal conducts best. That polarisation's ε₁ first rises through zero at 1.02 eV, but with an ε₂ of 7.1 that is too damped to count as a plasmon. The lowest zero that is sharp, or has little loss, is the plasmon at 16.58 eV.", "Up to 8 eV, the mean ε₂ of the transitions between bands has local peaks of 10 at 1.8 eV and 12 at 3.5 eV. For light polarised in the direction in which the crystal conducts best, the ε₂ of the transitions between bands is already over 1 at 0.3 eV, the lowest energy that is looked at, so no onset is given. A clear window, in which it stays under 1 just above the plasmon, is looked for only where the plasmon lies under 5 eV.", "At 633 nm, depending on the polarisation, the reflectance runs from 34 to 37%, a contrast of 3 points.", "Between 0.5 and 5 eV, a small sphere of it in water absorbs with its most prominent peak at 0.91 eV, where its cross-section for each volume is 8.7 μm² per μm³ and ε is −4.1 + 5.7i for the polarisation that absorbs most. By 5 eV that cross-section has risen further, to 54. The sphere's plasmon needs ε₁ near −3.5 and a small ε₂.", "From 0.77 eV to 0.88 eV the crystal is hyperbolic: ε₁ is negative for one polarisation and positive for another, and in both larger in size than ε₂. The loss matters least at 0.84 eV, where ε is −8.4 + 5.2i along b and 9.6 + 6.6i nearly perpendicular to the ab plane. Its lower end is set by the positive ε₁, and just beyond it ε is 5.6 + 5.7i at 32° from c. Its upper end is set by the negative ε₁, and just beyond it ε is −5.1 + 5.5i along b."]}, "run_times": {"this_property": ["r²SCAN single point with independent-particle optics (8 atoms, 324 k-points, 123 bands, k·p interpolation between the k-points): 2.3 min on 4 vCPUs (AMD EPYC)."]}}